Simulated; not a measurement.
{"formula": "CaZr2TeO8", "space_group": "Cmmm", "property": "point defect", "of": {"defect": "Zr vacancy"}, "method": {"name": "HSE06 supercell at one k-point, with the atoms held where r²SCAN left them after a search in PBEsol, and corrected for its size", "program": "VASP 6.6.1, with our DFT code for the band gap and the permittivities, and pydefect 0.10.1 for the correction"}, "notes": ["Charges from +4 to −4 were calculated, in a supercell of 48 atoms whose images lie 9.5 Å apart. There, at one mean-value k-point, away from Γ, VASP relaxed 58 defect structures with PBEsol, and then, with r²SCAN, the best at each charge that the defect held. A relaxation stops, often at its first step in the second functional, once it is predicted to gain under 4 meV more in the first or 8 meV in the second, and that gain is counted. One that runs out of steps may have up to 50 meV left. The size correction (after Kumagai and Oba) uses a static permittivity of 15.9 to 19.2 by axis.", "Only the nearest neighbours are listed, so longer bonds may be left out.", "The remaining notes are on the crystal's structure and ground state.", "The gap in r²SCAN is typically 20 to 30% too narrow, by our tests."], "caution": "Some of these results are doubtful; see the notes after them.", "values": {"host_band_gap_eV": 3.94, "stable_charges": null, "transition_levels": [{"charges": "+4/+1", "above_valence_band_eV": null, "below_conduction_band_eV": null}, {"charges": "+1/-1", "above_valence_band_eV": null, "below_conduction_band_eV": null}, {"charges": "-1/-2", "above_valence_band_eV": 1.73, "below_conduction_band_eV": 2.21}, {"charges": "-2/-4", "above_valence_band_eV": 2.7, "below_conduction_band_eV": 1.24}]}, "structure": {"cell": {"a": 6.759, "b": 6.889, "c": 6.605}, "sites": [["Ca", "2a", 0, 0, 0], ["Zr", "4l", 0, 0.5, 0.2442], ["Te", "2d", 0, 0, 0.5], ["O", "4i", 0, 0.3204, 0], ["O", "4j", 0, 0.285, 0.5], ["O", "8o", 0.195, 0, 0.2894]], "relaxed_in": "r²SCAN", "starting_structure": "a calculated one from the Alexandria database"}, "ground_state": {"method": "r²SCAN", "program": "our DFT code", "energy_above_hull_meV_per_atom": 63, "magnetic_order": "none"}, "notes_on_the_results": {"notes": ["VASP then ran HSE06 on nine of the defect's structures and on the perfect cell, with the atoms held. Those are the states that were stable in r²SCAN or might become so, and the hybrid hasn't tested any other charge. The valence-band top is the perfect cell's highest level, moved by r²SCAN's step from its k-point to the true top, and the gap of 3.9 eV is HSE06's by our DFT code. These values leave out spin–orbit coupling, which hardly changes the ground state's gap.", "The study in r²SCAN has these doubts. The closed shell at a charge of +2 came out unstable beside a stable open one, from whose structure it wasn't started. So a lower form or spin of it may have been missed, and its energy and levels aren't settled. The closed shell at a charge of 0 came out unstable beside a stable open one, from whose structure it wasn't started. So a lower form or spin of it may have been missed, and its energy and levels aren't settled. With the Fermi level at the conduction-band bottom, Ca on Zr's site and a distant vacancy of Ca together cost 1.8 eV less, so there this vacancy may turn into such a pair. The hybrid ran only on its structures, so a level beside a charge of +2 and 0 isn't settled here either.", "As the Fermi level rises through the gap, the defect's charge seems to go from +4 to +1, then −1, then −2, then −4. (+4/+1) isn't settled, and came out 0.40 eV above the valence-band top and 3.54 eV below the conduction-band bottom. It takes more than one electron at once (negative U), and there the charge +3 lies 0.06 eV higher and +2 lies 0.43 eV higher. (+1/−1) isn't settled, and came out 1.28 eV above the valence-band top and 2.66 eV below the conduction-band bottom. It takes more than one electron at once, but there the charge 0 lies 0.10 eV higher, so near that a negative U isn't shown. (−1/−2) lies 1.73 eV above the valence-band top and 2.21 eV below the conduction-band bottom. (−2/−4) lies 2.70 eV above the valence-band top and 1.24 eV below the conduction-band bottom. It takes more than one electron at once, but there the charge −3 lies 0.09 eV higher, so near that a negative U isn't shown.", "Counting from the valence-band top, the study from r²SCAN's energies, in the same gap, has (+4/+1) at 0.51 eV; (+1/−1) at 1.21 eV; (−1/−2) at 1.67 eV; (−2/−3) at 2.54 eV; (−3/−4) at 2.61 eV. Not all of that study's levels are settled.", "At a charge of −4, its 6 nearest O (at first 2.03 to 2.25 Å away) move by up to 0.3 Å outwards. At a charge of −2, its 6 nearest O (at first 2.03 to 2.25 Å away) move by up to 0.2 Å outwards and 0.2 Å inwards, and two O have formed a bond of 1.50 Å. At a charge of −1, with one unpaired electron and 94% of the atoms' spin on two O, its 6 nearest O (at first 2.03 to 2.25 Å away) move by up to 0.3 Å outwards and 0.4 Å inwards, and two O have formed a bond of 1.36 Å. At a charge of +1, with one unpaired electron and 96% of the atoms' spin on three O, one O atom nearby moves 2.1 Å, into the empty site, and then has 2 O at 1.35 Å. At a charge of +4, one O atom nearby moves 2.1 Å, into the empty site, and then has 1 O at 1.33 Å, while 2 other O atoms move 1.6 to 1.9 Å, and 5 atoms have between them formed 3 O–O bonds of 1.30 to 1.48 Å.", "At a charge of −1, HSE06 leaves a force of 1.8 eV/Å, net of any in the perfect cell, on an atom, so that state might gain up to some tenths of an eV by relaxing.", "At a charge of +4 at least one starting structure didn't settle, or rearranged the whole cell, and is left out. At a charge of −2 or above, the vacancy's holes can bond the anions around it in many ways. So further starting structures brought those anions together, or moved one towards the empty site. The most promising new structures, if any, were also relaxed in r²SCAN, and count where it finds them clearly lower. A still lower one isn't ruled out.", "HSE06 often makes so wide a gap too narrow, by a few tenths of an eV or, in the widest, by over 2 eV, so levels may lie further from one edge or both than is given, and one just inside the true gap may be missed."], "on_the_method": {"known_error": "This sort of defect wasn't checked systematically, but donors' levels deeper than 0.1 eV were 0.3 eV from measured ones on average, and anion vacancies' 0.5 eV."}}, "run_times": {"this_property": ["Our DFT code, r²SCAN single point (12 atoms, 72 k-points): 8 s on 4 vCPUs (Intel Xeon).", "Our DFT code, HSE06 single point (12 atoms, 64 k-points): 36 s on 16 vCPUs (Intel Xeon).", "Our DFT code, r²SCAN single point with band energies (12 atoms, 108 k-points, bands at 4 k-points): 10 s on 4 vCPUs (Intel Xeon).", "Our DFT code, r²SCAN DFPT Γ-point phonons, permittivity and Born charges with their ground state (12 atoms, 72 k-points, further k-points of its own for the field's response): 27 s on 16 vCPUs (AMD EPYC).", "pydefect, finite-size charge corrections, 62 runs: 1 to 4 s each on 4 vCPUs (AMD EPYC), summing to 2.5 min.", "Its runs, timed or not, include those on the perfect crystal, and the semilocal search for the defect's structures."]}}